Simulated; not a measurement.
{"formula": "TiTaMoO6", "space_group": "P-31c", "property": "relaxed structure and formation energy", "method": {"name": "r²SCAN+U (U = 1.4 eV on Ti and 2.7 eV on Mo)", "program": "dft", "known_error": "On oxides and halides with a U in our tests, it missed measured formation enthalpies by 0.03 eV per atom and volumes by 1% on average. Its competing phases and elements may have used any of our builds. Put on one zero, their energies agreed within 0.13 meV per atom in nine of ten, but about one magnetic run in fifty ended in another state."}, "notes": ["A learned potential took the relaxation's first steps, and DFT finished it. No distortion of lower symmetry was looked for, except any that an order of spins or orbitals brings, so the crystal may be unstable against one.", "The values with spin–orbit coupling rest on a further run, with no atom moved and the spins started along c. All the others leave it out.", "The hull is built from a list of measured and predicted phases of these elements, in the same method. Most of those were relaxed by a learned potential and then loosely by DFT, which in a few left the potential's cell as it was.", "The energies of the metals with a U, and of O₂, F₂ and Cl₂, each have a shift that is fitted to measured formation enthalpies.", "Through its 6 O, Ti shares edges with 3 Ta, and corners with 6 Mo. Through its 6 O, Ta shares edges with 3 Ti, and corners with 6 Mo. Through its 6 O, Mo shares corners with 6 Ti and 6 Ta.", "The formation energy is relative to Ti's fitted energy, bcc Ta, Mo's fitted energy and O₂'s fitted energy.", "Our list of phases has no other structure of this formula, so none was compared.", "The gap in r²SCAN+U may be too narrow, but a U on Mo or W can also open a gap in a crystal that is really a metal.", "r²SCAN+U can choose the wrong magnetic order, or give one to a crystal that really has none."], "values": {"formation_energy_eV_per_atom": -2.875, "energy_above_hull_meV_per_atom": 42, "band_gap_eV": 2.3, "gap_is_direct": false, "least_direct_gap_eV": 2.34, "density_g_per_cm3": 6.81, "volume_Å3_per_atom": 11.4, "magnetic_order": "antiferromagnetic", "kind_of_order_is_decided_in_this_method": true, "net_moment_μB_per_formula_unit": 0.0, "formation_energy_with_spin_orbit_eV_per_atom": -2.874, "band_gap_with_spin_orbit_eV": 2.29, "dimensions_of_bonding": 3, "is_polar": false, "nearest_neighbours_Å": {"Ti–O": 1.96, "Ta–O": 1.98, "Mo–O": 2.16}, "neighbours": {"Ti": "6 O at 1.96 Å [TiO₆ octahedron, angles 83 to 94°]", "Ta": "6 O at 1.98 Å [TaO₆ octahedron, angles 82 to 95°]", "Mo": "6 O at 2.16 Å [MoO₆ octahedron]", "O": "1 Ti at 1.96 Å, 1 Ta at 1.98 Å and 1 Mo at 2.16 Å"}, "shortest_distances_of_other_pairs_Å": {"Ti–Ta": 2.96, "Ti–Mo": 3.72, "Ta–Mo": 3.72}, "lowest_mixture_of_other_formulas": [{"formula": "TaMoO4", "space_group": "P-42_1m", "share_of_atoms": 0.667, "formation_energy_eV_per_atom": -2.725, "structure_is_from": "our own calculations"}, {"formula": "TiO2", "space_group": "I4_1/amd", "share_of_atoms": 0.333, "formation_energy_eV_per_atom": -3.301, "structure_is_from": "the Materials Project"}], "energy_above_that_mixture_meV_per_atom": 42}, "structure": {"cell": {"a": 5.135, "c": 8.986}, "sites": [["Ti", "2c", "1/3", "2/3", 0.25], ["Ta", "2d", "2/3", "1/3", 0.25], ["Mo", "2b", 0, 0, 0], ["O", "12i", 0.0027, 0.3504, 0.1335]], "relaxed_in": "r²SCAN+U (U = 1.4 eV on Ti and 2.7 eV on Mo)", "before_relaxation": {"source": "a calculated one from the Alexandria database", "space_group": "P-31c", "cell": {"a": 5.175, "c": 9.185}, "sites": [["Ti", "2c", "1/3", "2/3", 0.25], ["Ta", "2d", "2/3", "1/3", 0.25], ["Mo", "2b", 0, 0, 0], ["O", "12i", 0.0029, 0.3513, 0.1346]]}}, "notes_on_the_results": {"notes": ["The TiO₂ in the mixture lies 8 meV per atom below its usual form, which is in space group P4_2/mnm (COD 9001681).", "Occupations of the d shells' natural orbitals, out of 1 for each spin, with U = 2.7 eV on Mo and 1.4 eV on Ti: Ti, 0.30 × 2, 0.17, 0.16 × 2 in both spins; Mo, majority 0.98 × 2, 0.97, 0.27 × 2 and minority 0.23 × 2, 0.09, 0.08 × 2.", "The band gap is indirect, from a point near k = (0.46, −0.21, 0.2) to a point near k = (0.25, −0.13, 0.33). At their nearest, the two edges' k-points lie 0.27 Å⁻¹ apart. The least direct gap lies at a point near k = (0.31, −0.16, 0.4). Here k is in the reciprocal axes of the conventional cell."]}, "run_times": {"relaxation_and_ground_state": ["The learned potential PET-MAD, first guess at the structure, which DFT may not use (18 atoms): 14 s on 4 vCPUs (AMD EPYC).", "r²SCAN+U single point, 6 runs (spin-polarised): from 13 s (18 atoms, 75 k-points) to 43 s (36 atoms, 32 k-points, light settings) on 4 vCPUs (AMD EPYC), summing to 1.9 min.", "r²SCAN+U single point, 6 runs (spin-polarised): from 10 s (18 atoms, 320 k-points) to 36 s (72 atoms, 16 k-points, light settings) on 16 vCPUs (AMD EPYC), summing to 1.8 min.", "r²SCAN+U search for the lowest filling of the orbitals (18 atoms, 18 k-points, spin-polarised, light settings): 50 s on 4 vCPUs (AMD EPYC).", "r²SCAN+U relaxation (18 atoms, 144 k-points, spin-polarised, 8 steps): 30 s on 16 vCPUs (AMD EPYC).", "r²SCAN+U single point, 2 runs (18 atoms, 48 k-points, light settings): 9 to 26 s each on 4 vCPUs (AMD EPYC).", "r²SCAN+U single point with band energies, 3 runs (18 atoms, 320 k-points, spin-polarised): from 18 s (bands at 21 k-points) to 30 s (bands at 64 k-points) on 16 vCPUs (AMD EPYC), summing to 72 s.", "r²SCAN+U single point with band energies (18 atoms, 48 k-points, bands at 15 k-points, spin-polarised): 22 s on 4 vCPUs (AMD EPYC).", "r²SCAN+U+SOC single point with band energies (18 atoms, 48 k-points, bands at 15 k-points): 46 s on 16 vCPUs (AMD EPYC).", "Together these used 85 vCPU-minutes."]}}